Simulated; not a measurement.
{"formula": "Ba2Zn2As3", "space_group": "C2/m", "property": "band gap under pressure", "method": {"name": "r²SCAN+rVV10, from cells of slightly less and more volume with the shape and atoms relaxed, at 0 K", "program": "dft", "known_error": "In our tests of r²SCAN on nine mostly stiff crystals without moments, the gap's dE/d ln V was on average 1.0 eV from the measured one and its dE/dP 7 meV per GPa, though a soft crystal's error per GPa can be many times that."}, "caution": "Some of these results are doubtful; see the notes after them.", "values": {"gap_slope_with_pressure_meV_per_GPa": -8.9, "gap_slope_with_log_volume_eV": 0.45, "least_direct_gap_slope_with_log_volume_eV": 0.1, "hydrostatic_bulk_modulus_GPa": 50.8}, "structure": {"cell": {"a": 16.971, "b": 4.372, "c": 12.284, "beta": 126.45}, "sites": [["Ba", "4i", 0.108, 0, 0.4484], ["Ba", "4i", 0.2336, 0, 0.8371], ["Zn", "4i", 0.0837, 0, 0.1402], ["Zn", "4i", 0.4633, 0, 0.1865], ["As", "4i", 0.1016, 0, 0.9486], ["As", "4i", 0.3586, 0, 0.721], ["As", "4i", 0.4305, 0, 0.3773]], "relaxed_in": "r²SCAN+rVV10", "starting_structure": "a calculated one, made by putting other elements into a structure from the Materials Project or the Crystallography Open Database and relaxing it with the learned potential PET-OMat"}, "ground_state": {"method": "r²SCAN+rVV10", "program": "dft", "energy_above_hull_meV_per_atom": 22, "band_gap_eV": 0.24, "magnetic_order": "none"}, "notes_on_the_results": {"notes": ["With 1% less and more volume (steps of 0.01 in ln V), and the shape and atoms relaxed, the pressure changes by +0.52 and −0.49 GPa, which is a bulk modulus of 50.8 GPa. Each 1% of volume changes a by 0.32%, b by 0.30% and c by 0.33%, and the angles too.", "The r²SCAN+rVV10 gap changes by −5 meV when squeezed and by +4 meV when stretched, so dE/d ln V is 0.45 eV and dE/dP is −8.9 meV per GPa.", "The least direct gap changes by −1 meV when squeezed and by +1 meV when stretched, so its dE/d ln V is 0.10 eV and its dE/dP is −2.1 meV per GPa.", "A slope of under 1 eV in the volume is within the method's error, so even its sign is unsure.", "The remaining notes are on the crystal's structure and ground state.", "In r²SCAN+rVV10, a gap as narrow as this crystal's is often half the real one, or less."]}, "run_times": {"this_property": ["r²SCAN+rVV10 relaxation in a fixed cell, 7 runs (14 atoms, 120 k-points): from 7 s (1 step) to 33 s (5 steps) on 16 vCPUs (AMD EPYC), summing to 2.6 min.", "r²SCAN+rVV10 single point with band energies, 3 runs (14 atoms, 81 k-points, bands at 142 k-points): 22 to 25 s each on 16 vCPUs (AMD EPYC), summing to 72 s.", "Together these used 61 vCPU-minutes."]}}